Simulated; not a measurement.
{"formula": "Pd8In2Bi", "space_group": "C2/m", "property": "optical response and colour of a metal", "method": {"name": "r²SCAN", "program": "dft", "known_error": "In our tests on 21 metals, its reflectance near 633 nm missed the measured one by 4 percentage points in the median, but by 19 to 28 in copper, TiN and AuAl₂, and in an earlier test by 38 in VN."}, "notes": ["The spectrum is that of independent particles, without local fields or spin–orbit coupling. The free electrons' damping isn't calculated, but taken as 0.1 eV. The transitions between bands are smeared by 0.1 eV, and their lifetimes, which would smooth peaks and dips, are left out.", "A reflectance is a flat surface's at normal incidence, and the colour is that of its mirror reflection in daylight. They and ε are means over polarisations. The film is free-standing and has that mean ε, and the sunlight is AM1.5G. The sphere is far smaller than the wavelength, and a value for a range is a mean over photon energy.", "The lowest plasmon is taken as the first energy at which ε₁ rises through zero with an ε₂ under 2, or under 5 if that zero is sharp."], "values": {"unscreened_plasma_energy_of_free_electrons_eV": 5.05, "least_unscreened_plasma_energy_over_polarisations_eV": 4.77, "polarisation_of_plasmon_and_onset": "in the direction in which the crystal conducts best", "lowest_plasmon_eV": null, "interband_onset_eV": null, "reflectance_percent": {"450 nm": 52, "550 nm": 56, "633 nm": 60, "650 nm": 60}, "permittivity_at_633_nm": {"ε1": -6.5, "ε2": 16}, "interband_ε2": {"0.5 eV": 75, "0.75 eV": 39, "1 eV": 27, "1.25 eV": 22, "1.5 eV": 20, "2 eV": 15, "3 eV": 10, "5 eV": 6.2}, "plasmonic_quality_−ε1/ε2_at_633_nm": 0.41, "colour_CIELAB": {"L*": 80, "a*": 1, "b*": 4, "C*": 4}, "sunlight_absorbed_by_an_opaque_piece_percent": 35, "daylight_through_a_10_nm_film_percent": 30, "width_of_hyperbolic_range_eV": 0.0, "absorption_of_a_small_sphere_in_water_um2_per_um3": {"400 to 700 nm": 21, "700 to 1350 nm": 5.4}, "mean_interband_ε2_from_800_to_2500_nm": 32}, "structure": {"cell": {"a": 14.455, "b": 4.153, "c": 6.348, "beta": 105.62}, "sites": [["Pd", "4i", 0.0939, 0, 0.4635], ["Pd", "4i", 0.1777, 0, 0.9193], ["Pd", "4i", 0.3479, 0, 0.7882], ["Pd", "4i", 0.4621, 0, 0.2723], ["In", "4i", 0.2842, 0, 0.3415], ["Bi", "2a", 0, 0, 0]], "relaxed_in": "r²SCAN", "starting_structure": "a calculated one from the Alexandria database"}, "ground_state": {"method": "r²SCAN", "program": "dft", "energy_above_hull_meV_per_atom": 52, "magnetic_order": "none"}, "notes_on_the_results": {"notes": ["The free electrons' plasma energy is 5.05 eV (5.5 at 7° from c, 4.9 along b and 4.8 nearly perpendicular to the bc plane). The plasmon is given for light polarised in the direction in which the crystal conducts best. That polarisation's ε₁ first rises through zero at 8.23 eV, but with an ε₂ of 3.2 that is too damped to count as a plasmon. With such a loss a zero counts only if its width is under a fifth of its energy, and this one's width is more than that energy. That polarisation has no plasmon up to 24 eV.", "For light polarised in the direction in which the crystal conducts best, the ε₂ of the transitions between bands is already over 1 at 0.3 eV, the lowest energy that is looked at, so no onset is given.", "At 633 nm, depending on the polarisation, the reflectance runs from 59 to 62%, a contrast of 3 points.", "The absorption of a small sphere of it in water has no strong, clear peak between 0.5 and 5 eV, but rises to 69 μm² per μm³ by 5 eV. The sphere's plasmon needs ε₁ near −3.5 and a small ε₂.", "From 7.36 eV to 8 eV, the highest that is looked at, ε₁ is negative for one polarisation and positive for another, and that is the widest of several such stretches. But to count as hyperbolic it has to be larger in size than ε₂ in both, and no such range is 0.05 eV wide. Within that stretch it comes nearest at 7.92 eV, where ε is −0.40 + 3.3i at 25° from c and 0.25 + 3.4i at 41° from a."]}, "run_times": {"this_property": ["r²SCAN single point with independent-particle optics (11 atoms, 360 k-points, 180-point k-mesh for the optics, 190 bands, k·p interpolation between the k-points): 40 s on 16 vCPUs (AMD EPYC)."]}}